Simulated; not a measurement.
{"formula": "ScSiTe3", "space_group": "P-31m", "property": "electric field gradients and quadrupole couplings", "method": {"name": "r²SCAN+rVV10", "program": "dft", "known_error": "In our tests on 74 crystals, 83 quadrupole couplings of various elements lay typically 10% from the measured ones, and within 25% four times in five, though small ones can be far off."}, "notes": ["The gradients are for atoms at rest. Vzz is the tensor's principal value of largest size. A coupling is the size of eQVzz/h, for the isotope's tabulated quadrupole moment Q (Stone, IAEA, INDC(NDS)-0833, 2021).", "Spin–orbit coupling is left out, which can move the gradients at and beside Te. In our tests it moved some heavy elements' by next to nothing, and Bi's in Bi₂Se₃ by over half.", "The remaining notes are on the crystal's structure and ground state.", "Without spin–orbit coupling, a narrow gap in r²SCAN+rVV10 of a compound of Sb, Te, Hg or Tl can be too wide as well as too narrow.", "With spin–orbit coupling a gap in r²SCAN+rVV10 is usually too narrow, so it needn't be nearer the real one than the gap without."], "values": {"sites": {"Sc": {"Vzz_1e21_V_per_m2": -0.97, "asymmetry": 0.0, "Vzz_axis": "along c", "isotope": "45Sc", "quadrupole_coupling_size_MHz": 5.14, "highest_NQR_line_MHz": 1.1}, "Si": {"Vzz_1e21_V_per_m2": -2.98, "asymmetry": 0.0}, "Te": {"Vzz_1e21_V_per_m2": 39.5, "asymmetry": 0.04}}}, "structure": {"cell": {"a": 7.023, "c": 7.161}, "sites": [["Sc", "2c", "1/3", "2/3", 0], ["Si", "2e", 0, 0, 0.1596], ["Te", "6k", 0.3433, 0, 0.2591]], "relaxed_in": "r²SCAN+rVV10", "starting_structure": "a guess, made by putting other elements into another crystal's structure, and relaxing or resizing it with learned potentials"}, "ground_state": {"method": "r²SCAN+rVV10", "program": "dft", "energy_above_hull_meV_per_atom": 0, "magnetic_order": "none"}, "run_times": {"this_property": ["r²SCAN+rVV10 single point with electric field gradients (10 atoms, 150 k-points): 24 s on 4 vCPUs (Intel Xeon)."]}}